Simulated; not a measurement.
{"formula": "MgNi6Sn", "space_group": "P-6m2", "property": "magnetic ground state among collinear orders", "method": {"name": "r²SCAN", "program": "dft", "known_error": "On metals of V to Ni other than oxides and halides in our tests, it told rightly whether a magnet has a net moment or is an antiferromagnet in 82 of 96, made strong magnets' net moments 14% too large on average, and gave moments to 13 of 22 that have no magnetic order. Its competing phases and elements may have used any of our builds. Put on one zero, their energies agreed within 0.13 meV per atom in nine of ten, but about one magnetic run in fifty ended in another state."}, "notes": ["The moments are spins alone, and a site's is that within a sphere whose radius is about 0.4 of its atom's shortest bond.", "A label such as Ni1 counts that element's sites, in the structure's order.", "The values with spin–orbit coupling rest on a further run, with no atom moved and the spins started along c. All the others leave it out.", "Plain r²SCAN's moments in the antiferromagnetic metals that we tested were about right where the measured ones are large, but 1 to 2 μB too high where those are about 2 μB or less. Plain r²SCAN also gives moments, small or large, to many metals that have no magnetic order."], "caution": "Some of these results are doubtful; see the notes after them.", "values": {"magnetic_order": "antiferromagnetic", "kind_of_order_is_decided_in_this_method": false, "net_moment_μB_per_formula_unit": 0.0, "site_moments_μB": {"Ni1": [0.42, -0.42, 0.39, -0.39], "Ni2": [0.42, -0.42, 0.35, -0.35]}, "with_spin_orbit": {"sizes_of_spin_moments_μB": {"Ni": 0.39}}, "without_it_on_the_same_k_points": {"sizes_of_spin_moments_μB": {"Ni": 0.4}}, "list_of_orders": [{"order": "the ground state's order (spins opposed in none of the Ni2–Ni2 pairs at 2.49 Å, 2/3 at 2.72 Å and none at 4.16 Å)", "energy_meV_per_magnetic_atom": -1.3}, {"order": "parallel spins", "energy_meV_per_magnetic_atom": 0}, {"order": "spins opposed in none of the Ni2–Ni2 pairs at 2.49 Å, none at 2.72 Å and all at 4.16 Å (0.3 μB on only half of the Ni)", "energy_meV_per_magnetic_atom": 15.2}, {"order": "spins opposed in 2/3 of the Ni2–Ni2 pairs at 2.49 Å, none at 2.72 Å and all at 4.16 Å (0.2 μB on only half of the Ni)", "energy_meV_per_magnetic_atom": 16.5}]}, "structure": {"cell": {"a": 5.221, "c": 4.147}, "sites": [["Mg", "1a", 0, 0, 0], ["Ni", "3j", 0.5096, 0.4904, 0], ["Ni", "3k", 0.826, 0.174, 0.5], ["Sn", "1d", "1/3", "2/3", 0.5]], "relaxed_in": "r²SCAN", "starting_structure": "a calculated one from the Alexandria database"}, "ground_state": {"method": "r²SCAN", "program": "dft", "energy_above_hull_meV_per_atom": 47}, "notes_on_the_results": {"notes": ["By their coarse meshes of k-points, the list's energies can be several meV off.", "The magnetic order is undecided, since the lowest states are too close to rank with confidence. One of them has a net moment of 1.8 μB per formula unit, and the values are for another. Spins are parallel out to 2.52 Å, and opposed in 2/3 of the Ni2–Ni2 pairs at 2.73 Å and in 2/3 of the Ni1–Ni1 pairs at 2.76 Å. DFT often gives a metal weak moments that the real one lacks, so this one's may not be real.", "This is the lowest state found from nine collinear starts. The list's distances and energies, per Ni, are from rougher runs with fewer k-points, on the structure relaxed from parallel spins. With the two compared states relaxed and with the full k-points, this state lies 1.6 meV per Ni below parallel spins. The list leaves out the state without moments, which lies at +19.6.", "In its magnetic order, a distortion strains the crystal by up to 0.4% and shifts atoms by up to 0.02 Å, which is averaged out in the structure that is given."]}}